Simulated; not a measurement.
{"series": "Ions by the loss of OMe from BMeₙ(OMe), in the gas", "what_changes": "the number of Me ligands, n", "about": "These values are gathered from the members' own records, and the series may have further members that aren't given here. A pair of members is compared in the methods that have both. The methods disagree on it if two put it in opposite orders, each by more than any stated margin, and it's otherwise too close to tell if one is within that margin. Signs are counted likewise. A percentage is null where the mean size is within the margin. Agreement between methods doesn't show that they're right.", "quantities": [{"quantity": "the threshold at 0 K of dissociative attachment, with the electron on what is lost, in eV", "methods_and_checks": ["A threshold is the least energy that an electron has to bring for the parts at rest, with no barrier or resonance calculated, and a negative one means that the step gives out energy. Single points in PySCF, in a triple-zeta basis with diffuse functions (quadruple zeta for CCSD(T)), on ωB97X-D3(BJ) structures, with a shared spin–orbit shift and, unless the value is vertical, zero-point energy. A member may never have been made. Each ion has the lowest form that any start reached. Other isomers weren't searched for, and may lie lower. Thresholds of attachment aren't checked against measurements."], "members": [{"member": "e⁻ + B(OMe) → B + OCH3⁻", "ωB97M-V": 4.85, "PBE0-D3(BJ)": 4.73, "r²SCAN-D4": 4.66, "B2GP-PLYP-D3(BJ)": 4.72, "CCSD(T)": 4.67}, {"member": "e⁻ + BMe(OMe) → BMe + OCH3⁻", "ωB97M-V": 3.07, "PBE0-D3(BJ)": 3.43, "r²SCAN-D4": 3.48, "B2GP-PLYP-D3(BJ)": 3.28, "CCSD(T)": 3.06}, {"member": "e⁻ + BMe2(OMe) → BMe2 + OCH3⁻", "ωB97M-V": 4.39, "PBE0-D3(BJ)": 4.21, "r²SCAN-D4": 4.09, "B2GP-PLYP-D3(BJ)": 4.31, "CCSD(T)": 4.36}], "agreement": {"margin": 0.05, "all methods": {"on_each_member's_sign": {"agree": 3, "disagree": 0}, "on_each_pair's_order": {"agree": 3, "disagree": 0}}, "PBE0-D3(BJ) against ωB97M-V": {"on_each_member's_sign": {"agree": 3, "disagree": 0}, "on_each_pair's_order": {"agree": 3, "disagree": 0}, "mean_difference": 0.02, "mean_absolute_difference_as_percent_of_the_mean_size": 5.4, "mean_absolute_difference_in_changes_between_members_as_percent_of_their_mean_size": 30.3}, "r²SCAN-D4 against ωB97M-V": {"on_each_member's_sign": {"agree": 3, "disagree": 0}, "on_each_pair's_order": {"agree": 3, "disagree": 0}, "mean_difference": -0.0267, "mean_absolute_difference_as_percent_of_the_mean_size": 7.3, "mean_absolute_difference_in_changes_between_members_as_percent_of_their_mean_size": 39.9}, "B2GP-PLYP-D3(BJ) against ωB97M-V": {"on_each_member's_sign": {"agree": 3, "disagree": 0}, "on_each_pair's_order": {"agree": 3, "disagree": 0}, "mean_difference": 0.0, "mean_absolute_difference_as_percent_of_the_mean_size": 3.4, "mean_absolute_difference_in_changes_between_members_as_percent_of_their_mean_size": 19.1}, "CCSD(T) against ωB97M-V": {"on_each_member's_sign": {"agree": 3, "disagree": 0}, "on_each_pair's_order": {"agree": 3, "disagree": 0}, "mean_difference": -0.0733, "mean_absolute_difference_as_percent_of_the_mean_size": 1.8, "mean_absolute_difference_in_changes_between_members_as_percent_of_their_mean_size": 9.6}}}, {"quantity": "the threshold at 0 K of dissociative ionisation, in eV", "methods_and_checks": ["A threshold is the least energy that an electron has to bring for the parts at rest, with no barrier or resonance calculated, and a negative one means that the step gives out energy. Single points in PySCF, in a triple-zeta basis with diffuse functions (quadruple zeta for CCSD(T)), on ωB97X-D3(BJ) structures, with a shared spin–orbit shift and, unless the value is vertical, zero-point energy. A member may never have been made. Each ion has the lowest form that any start reached. Other isomers weren't searched for, and may lie lower. The check that follows covers only the members that are marked as within it. On 16 measured thresholds of dissociative ionisation (of halomethanes, three hydrides and three carbonyls), ωB97M-V is off by a mean of 0.25 eV (2.1%), which passes the limit of 3% that was set beforehand, as do its trends."], "members": [{"member": "e⁻ + B(OMe) → B⁺ + OCH3 + 2 e⁻", "ωB97M-V": 14.56, "PBE0-D3(BJ)": 14.75, "r²SCAN-D4": 14.81, "B2GP-PLYP-D3(BJ)": 14.68, "CCSD(T)": 14.44}, {"member": "e⁻ + BMe(OMe) → BMe⁺ + OCH3 + 2 e⁻", "ωB97M-V": 13.33, "PBE0-D3(BJ)": 13.33, "r²SCAN-D4": 13.22, "B2GP-PLYP-D3(BJ)": 13.39, "CCSD(T)": 13.46}, {"member": "e⁻ + BMe2(OMe) → BMe2⁺ + OCH3 + 2 e⁻", "ωB97M-V": 11.72, "PBE0-D3(BJ)": 11.66, "r²SCAN-D4": 11.58, "B2GP-PLYP-D3(BJ)": 11.8, "CCSD(T)": 11.97}], "agreement": {"margin": 0.05, "all methods": {"on_each_member's_sign": {"agree": 3, "disagree": 0}, "on_each_pair's_order": {"agree": 3, "disagree": 0}}, "PBE0-D3(BJ) against ωB97M-V": {"on_each_member's_sign": {"agree": 3, "disagree": 0}, "on_each_pair's_order": {"agree": 3, "disagree": 0}, "mean_difference": 0.0433, "mean_absolute_difference_as_percent_of_the_mean_size": 0.6, "mean_absolute_difference_in_changes_between_members_as_percent_of_their_mean_size": 8.8}, "r²SCAN-D4 against ωB97M-V": {"on_each_member's_sign": {"agree": 3, "disagree": 0}, "on_each_pair's_order": {"agree": 3, "disagree": 0}, "mean_difference": 0.0, "mean_absolute_difference_as_percent_of_the_mean_size": 1.3, "mean_absolute_difference_in_changes_between_members_as_percent_of_their_mean_size": 13.7}, "B2GP-PLYP-D3(BJ) against ωB97M-V": {"on_each_member's_sign": {"agree": 3, "disagree": 0}, "on_each_pair's_order": {"agree": 3, "disagree": 0}, "mean_difference": 0.0867, "mean_absolute_difference_as_percent_of_the_mean_size": 0.7, "mean_absolute_difference_in_changes_between_members_as_percent_of_their_mean_size": 2.1}, "CCSD(T) against ωB97M-V": {"on_each_member's_sign": {"agree": 3, "disagree": 0}, "on_each_pair's_order": {"agree": 3, "disagree": 0}, "mean_difference": 0.0867, "mean_absolute_difference_as_percent_of_the_mean_size": 1.3, "mean_absolute_difference_in_changes_between_members_as_percent_of_their_mean_size": 13.0}}}, {"quantity": "the threshold at 0 K of dissociative attachment, with the electron on what remains, in eV", "methods_and_checks": ["A threshold is the least energy that an electron has to bring for the parts at rest, with no barrier or resonance calculated, and a negative one means that the step gives out energy. Single points in PySCF, in a triple-zeta basis with diffuse functions (quadruple zeta for CCSD(T)), on ωB97X-D3(BJ) structures, with a shared spin–orbit shift and, unless the value is vertical, zero-point energy. A member may never have been made. Each ion has the lowest form that any start reached. Other isomers weren't searched for, and may lie lower. Thresholds of attachment aren't checked against measurements."], "members": [{"member": "e⁻ + B(OMe) → B⁻ + OCH3", "ωB97M-V": 5.99, "PBE0-D3(BJ)": 5.64, "r²SCAN-D4": 5.47, "B2GP-PLYP-D3(BJ)": 6.0, "CCSD(T)": 5.95}, {"member": "e⁻ + BMe2(OMe) → BMe2⁻ + OCH3", "ωB97M-V": 5.8, "PBE0-D3(BJ)": 5.7, "r²SCAN-D4": 5.63, "B2GP-PLYP-D3(BJ)": 5.85, "CCSD(T)": 5.74}], "agreement": {"margin": 0.05, "all methods": {"on_each_member's_sign": {"agree": 2, "disagree": 0}, "on_each_pair's_order": {"agree": 0, "disagree": 1}}, "PBE0-D3(BJ) against ωB97M-V": {"on_each_member's_sign": {"agree": 2, "disagree": 0}, "on_each_pair's_order": {"agree": 0, "disagree": 1}, "mean_difference": -0.225, "mean_absolute_difference_as_percent_of_the_mean_size": 3.8, "mean_absolute_difference_in_changes_between_members_as_percent_of_their_mean_size": 131.6}, "r²SCAN-D4 against ωB97M-V": {"on_each_member's_sign": {"agree": 2, "disagree": 0}, "on_each_pair's_order": {"agree": 0, "disagree": 1}, "mean_difference": -0.345, "mean_absolute_difference_as_percent_of_the_mean_size": 5.9, "mean_absolute_difference_in_changes_between_members_as_percent_of_their_mean_size": 184.2}, "B2GP-PLYP-D3(BJ) against ωB97M-V": {"on_each_member's_sign": {"agree": 2, "disagree": 0}, "on_each_pair's_order": {"agree": 1, "disagree": 0}, "mean_difference": 0.03, "mean_absolute_difference_as_percent_of_the_mean_size": 0.5, "mean_absolute_difference_in_changes_between_members_as_percent_of_their_mean_size": 21.1}, "CCSD(T) against ωB97M-V": {"on_each_member's_sign": {"agree": 2, "disagree": 0}, "on_each_pair's_order": {"agree": 1, "disagree": 0}, "mean_difference": -0.05, "mean_absolute_difference_as_percent_of_the_mean_size": 0.8, "mean_absolute_difference_in_changes_between_members_as_percent_of_their_mean_size": 10.5}}}]}